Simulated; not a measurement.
{"formula": "W3CrB2", "space_group": "Fmm2", "property": "optical response and colour of a metal", "method": {"name": "r²SCAN", "program": "dft", "known_error": "In our tests on 21 metals, its reflectance near 633 nm missed the measured one by 4 percentage points in the median, but by 19 to 28 in copper, TiN and AuAl₂, and in an earlier test by 38 in VN."}, "notes": ["The spectrum is that of independent particles, without local fields or spin–orbit coupling. The free electrons' damping isn't calculated, but taken as 0.1 eV. The transitions between bands are smeared by 0.1 eV, and their lifetimes, which would smooth peaks and dips, are left out.", "A reflectance is a flat surface's at normal incidence, and the colour is that of its mirror reflection in daylight. They and ε are means over polarisations. The film is free-standing and has that mean ε, and the sunlight is AM1.5G. The sphere is far smaller than the wavelength, and a value for a range is a mean over photon energy.", "These are the figures of the magnetic order that is given, and can change much with that order. The plasma energy and colour can be far off if the moments are false.", "The lowest plasmon is taken as the first energy at which ε₁ rises through zero with an ε₂ under 2, or under 5 if that zero is sharp.", "The remaining notes are on the crystal's structure and ground state.", "r²SCAN puts the magnetic metals Cr, Fe and Co too low in energy beside many of their compounds, so one that has been made can seem unstable, most of all where that element is among its competing phases.", "A non-collinear magnetic order, of which none was calculated, may be lower.", "r²SCAN can give a metal moments that are too large, or that the real one lacks, and can choose the wrong order."], "caution": "The crystal's structure or ground state is in some doubt; see the notes after the results.", "structure": {"cell": {"a": 4.648, "b": 7.821, "c": 7.729}, "sites": [["W", "4a", 0, 0, 0], ["W", "8c", 0, 0.168, 0.3314], ["Cr", "4a", 0, 0, 0.6571], ["B", "8b", 0.25, 0.25, 0.0826]], "relaxed_in": "r²SCAN", "starting_structure": "a calculated one from the Open Quantum Materials Database"}, "values": {"unscreened_plasma_energy_of_free_electrons_eV": 4.0, "least_unscreened_plasma_energy_over_polarisations_eV": 3.66, "polarisation_of_plasmon_and_onset": "along a", "lowest_plasmon_eV": null, "interband_onset_eV": null, "reflectance_percent": {"450 nm": 52, "550 nm": 53, "633 nm": 55, "650 nm": 55}, "permittivity_at_633_nm": {"ε1": 4.1, "ε2": 26}, "interband_ε2": {"0.5 eV": 66, "0.75 eV": 49, "1 eV": 38, "1.25 eV": 36, "1.5 eV": 31, "2 eV": 25, "3 eV": 21, "5 eV": 13}, "colour_CIELAB": {"L*": 78, "a*": 1, "b*": 1, "C*": 2}, "sunlight_absorbed_by_an_opaque_piece_percent": 42, "daylight_through_a_10_nm_film_percent": 19, "width_of_hyperbolic_range_eV": 0.0, "absorption_of_a_small_sphere_in_water_um2_per_um3": {"400 to 700 nm": 11, "700 to 1350 nm": 4.1}, "mean_interband_ε2_from_800_to_2500_nm": 42}, "ground_state": {"method": "r²SCAN", "program": "dft", "energy_above_hull_meV_per_atom": 78, "magnetic_order": "ferromagnetic", "kind_of_order_is_decided_in_this_method": false}, "notes_on_the_results": {"notes": ["The free electrons' plasma energy is 4.00 eV (4.5 along a, 3.8 along b and 3.7 along c). The plasmon is given for light polarised along a, where the crystal conducts best. That polarisation's ε₁ first rises through zero at 1.74 eV, but with an ε₂ of 20 that is too damped to count as a plasmon. That polarisation has no plasmon up to 24 eV.", "For light polarised along a, the ε₂ of the transitions between bands is already over 1 at 0.3 eV, the lowest energy that is looked at, so no onset is given.", "At 633 nm, depending on the polarisation, it reflects 49% along a, 57% along b and 59% along c, a contrast of 10 points.", "The absorption of a small sphere of it in water has no strong, clear peak between 0.5 and 5 eV, but rises to 37 μm² per μm³ by 5 eV. The sphere's plasmon needs ε₁ near −3.5 and a small ε₂.", "From 3.05 eV to 5.32 eV, ε₁ is negative for one polarisation and positive for another, and that is the widest of several such stretches. But to count as hyperbolic it has to be larger in size than ε₂ in both, and no such range is 0.05 eV wide. Within that stretch it comes nearest at 3.80 eV, where ε is 4.7 + 15i along a, −1.8 + 16i along b and −0.07 + 16i along c.", "The remaining notes are on the crystal's structure and ground state.", "The magnetic order is undecided, since the lowest states are too close to rank with confidence."]}, "run_times": {"this_property": ["r²SCAN single point with independent-particle optics (6 atoms, 1,536 k-points, 384-point k-mesh for the optics, 78 bands, k·p interpolation between the k-points, spin-polarised): 64 s on 16 vCPUs (Intel Xeon)."]}}